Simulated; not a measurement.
{"formula": "Ba3YbRu2O9", "space_group": "P6_3/mmc", "property": "band gap", "method": {"name": "HSE06, without phonons or spin–orbit coupling", "program": "dft", "known_error": "In our one test on a magnet of a 4d or 5d metal HSE06's gap was about 2 eV wider than the measured one, and in 44 magnetic insulators of 3d metals it missed by 0.7 eV on average."}, "notes": ["The least direct gap is taken within one spin.", "HSE06 with spin–orbit coupling isn't set up here for magnets.", "Spin–orbit coupling, which is left out, splits a partly filled f shell, and may change this gap markedly.", "The remaining notes are on the crystal's structure and ground state.", "r²SCAN binds trivalent Yb too weakly, by about 0.6 eV for each Yb atom beyond its usual error, and divalent YbCl₂ by 0.4, in our tests against measurement. It also puts Yb's filled 4f levels too high, which narrows the gap of a compound of divalent Yb or closes it.", "r²SCAN can give a metal moments that are too large, or that the real one lacks, and can choose the wrong order."], "caution": "Some of these results are doubtful; see the notes after them.", "structure": {"cell": {"a": 5.893, "c": 14.365}, "sites": [["Ba", "2b", 0, 0, 0.25], ["Ba", "4f", "1/3", "2/3", 0.0967], ["Yb", "2a", 0, 0, 0], ["Ru", "4f", "1/3", "2/3", 0.6604], ["O", "6h", 0.5116, 0.0232, 0.25], ["O", "12k", 0.1748, 0.3496, 0.5875]], "relaxed_in": "r²SCAN", "starting_structure": "a measured one from the Crystallography Open Database"}, "values": {"band_gap_eV": 1.37, "gap_type": "between opposite spins", "valence_top_at": "K", "conduction_bottom_at": "A", "least_direct_gap_eV": 1.51, "least_direct_gap_at": "M", "band_gap_with_spin_orbit_eV": null}, "ground_state": {"method": "r²SCAN", "program": "dft", "energy_above_hull_meV_per_atom": 0, "band_gap_eV": 0.0, "magnetic_order": "ferrimagnetic", "kind_of_order_is_decided_in_this_method": false}, "notes_on_the_results": {"notes": ["The valence top is in the minority spin, and the conduction bottom in the other.", "HSE06 can hold up moments and open a false gap in a compound of a 4d or 5d metal that is really a metal, as many ruthenates and molybdates are.", "The structure was relaxed as a metal's, since r²SCAN leaves it no gap.", "The remaining notes are on the crystal's structure and ground state.", "The magnetic order is undecided, since the lowest states are too close to rank with confidence.", "With an open 4f shell on Yb, the crystal may really have a gap: in our tests r²SCAN left none in NaYbS₂, to which HSE06 gave 2.2 eV.", "The ground state leaves out spin–orbit coupling, which is strong on Ru, and can change or remove the moments, and with them the order and any gap.", "A further run with spin–orbit coupling ended with markedly other moments than the ground state's, which may or may not be the coupling's doing."]}, "run_times": {"this_property": ["HSE06 single point with band energies, with its SCF unconverged (30 atoms, 50 k-points, bands at 4 k-points, spin-polarised): 2.6 min on 32 vCPUs (AMD EPYC).", "HSE06 single point with band energies (30 atoms, 50 k-points, bands at 4 k-points, spin-polarised): 15 min on 32 vCPUs (AMD EPYC).", "Together these used 9.4 vCPU-hours."]}}